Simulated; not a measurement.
{"material": "amorphous Si₇₈Ta₂₂ oxide", "family": "silicate, aluminate and oxynitride glasses", "design": {"Al": 0, "Mg": 0, "Sr": 0, "La": 0, "Y": 0, "Sc": 0, "Ta": 22, "Ti": 0, "nitrogen": 0}, "nominal_atomic_percent": {"Si": 25.08, "Ta": 7.07, "O": 67.85}, "method": "A learned potential (a NEP fitted to r²SCAN) cooled 16 melts of about 398 atoms from 3958 K at 7 K/ps in LAMMPS. Anions were kept from pairing in the melts, and any percentage of N in the name is of the anions. The densities and neighbours are the potential's, at 300 K, over the 16 that stayed amorphous. The mean coordination counts the anions around a cation, which lie within 2.1 Å of Si and 2.6 Å of Ta. The neighbours are counted in the same way. The rest are means over small cells, which the potential quenched faster. r²SCAN in the DFT code relaxed the atoms without spin, in a cell whose volume the potential had set, and HSE06 was run on the result. A gap lies between a cell's highest filled and lowest empty levels at Γ, so tail and defect states count. The formation energy is from the elements' crystals and O₂ and N₂ molecules, with no correction. The quench is many orders of magnitude faster than any real melt's, and the glass has no hydrogen or pores, so a deposited film may be denser or lighter. This composition may crystallise or unmix when it is really melted.", "check_against_measurements": {"summary": "This method's density was compared with 56 measurements on bulk silicate, aluminate and oxynitride glasses, of which 23 were new after the potential's last refit. It was 4% low on average and 11% low at worst, in the only glass with Ta, and a change between two glasses was off by 3.7% (root mean square). Only one glass had Ti, and every one with nitrogen also had Mg, Sr, Sc, Y or La. The number density is the same quantity over the known mean mass, so it has the same errors. No deposited film was compared, and nor was any gap, formation energy or coordination number.", "properties": {"density": {"bar": "met", "least_change_taken_as_resolved": "8%"}, "number density": {"bar": "met", "least_change_taken_as_resolved": "8%"}}}, "density_g_per_cm3": {"mean": 3.267, "standard_error": 0.017}, "atoms_per_nm3": {"mean": 64.121, "standard_error": 0.323}, "mean_coordination": {"mean": 4.243, "standard_error": 0.005}, "formation_energy_ev_per_atom": {"mean": -2.911, "standard_error": 0.007}, "r2scan_gap_ev": {"mean": 4.106, "standard_error": 0.26}, "hse06_gap_ev": {"mean": 5.26, "standard_error": 0.27}, "each_glass_density_g_per_cm3": [3.214, 3.26, 3.351, 3.178, 3.277, 3.225, 3.325, 3.119, 3.318, 3.344, 3.345, 3.257, 3.312, 3.185, 3.314, 3.244], "neighbours": {"Si": {"O": {"number": 4.0, "distance_angstrom": 1.624}}, "Ta": {"O": {"number": 5.104, "distance_angstrom": 1.948}}}, "small_cells": {"asked": 6, "relaxed": 6, "with_hse06": 6, "whose_relaxation_ended_early": 0, "with_crystalline_order": 0}, "run_times": ["a learned potential's quench at 7 K/ps in LAMMPS, 4 melts to a run, 4 runs (398 atoms): 3,934 to 5,872 s each on 4 vCPUs (AMD EPYC).", "a learned potential's quench of 6 small cells in LAMMPS (81 atoms): 241 s on 4 vCPUs (AMD EPYC).", "r²SCAN relaxation, 6 runs (77 to 81 atoms): 42 to 91 s each on 16 vCPUs (AMD EPYC).", "r²SCAN single point, 6 runs (77 to 81 atoms): 8 to 13 s each on 16 vCPUs (AMD EPYC, Intel Xeon).", "HSE06 single point, 6 runs (77 to 81 atoms): 22 to 29 s each on 16 vCPUs (AMD EPYC)."]}